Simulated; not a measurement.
{"formula": "Fr3NaBr4", "space_group": "Cmmm", "property": "band gap", "method": {"name": "HSE06, without phonons or spin–orbit coupling, but for the values that name the coupling", "program": "dft"}, "notes": ["The change that spin–orbit coupling makes to the gap is from HSE06 made self-consistent with it.", "Coordinates of k are in the reciprocal axes of the conventional cell.", "The remaining notes are on the crystal's structure and ground state.", "Nearly all the compounds of Fr from which the hull is built are copies of like elements' compounds, so a missing competing phase is likelier than usual."], "structure": {"cell": {"a": 9.98, "b": 14.106, "c": 5.001}, "sites": [["Fr", "2a", 0, 0, 0], ["Fr", "4f", 0.25, 0.25, 0.5], ["Na", "2b", 0.5, 0, 0], ["Br", "4h", 0.2805, 0, 0.5], ["Br", "4i", 0, 0.2822, 0]], "relaxed_in": "r²SCAN+rVV10", "starting_structure": "a guess, made by putting other elements into another crystal's structure, with its cell estimated from like compounds, by learned potentials and a fit to DFT's volumes"}, "values": {"band_gap_eV": 4.62, "gap_type": "indirect", "valence_top_at": "zone-boundary point k = (0, 1, 0.5)", "conduction_bottom_at": "Γ", "least_direct_gap_eV": 4.66, "least_direct_gap_at": "Γ", "band_gap_with_spin_orbit_eV": 4.29, "least_direct_gap_with_spin_orbit_eV": 4.45}, "ground_state": {"method": "r²SCAN+rVV10", "program": "dft", "energy_above_hull_meV_per_atom": 109, "band_gap_eV": 3.95, "band_gap_with_spin_orbit_eV": 3.67, "magnetic_order": "none"}, "notes_on_the_results": {"on_the_method": {"known_error": "In our tests on ten ionic halides to which it gave 4 to 6 eV, HSE06 was 1.1 to 2.6 eV narrower than the measured band gap."}}, "run_times": {"this_property": ["HSE06 single point (8 atoms, 16 k-points): 12 s on 16 vCPUs (Intel Xeon).", "HSE06 single point with band energies (8 atoms, 12 k-points, bands at 1 k-point): 10 s on 16 vCPUs (Intel Xeon).", "HSE06+SOC single point with band energies (8 atoms, 12 k-points, bands at 1 k-point): 6.2 min on 32 vCPUs (Intel Xeon).", "Together these used 3.4 vCPU-hours."]}}